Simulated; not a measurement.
{"formula": "SrCaMg2F8", "space_group": "I-4", "property": "point defect", "of": {"defect": "Mg vacancy", "site_is_one_of": [["Mg", "2b", 0, 0, 0.5], ["Mg", "2d", 0, 0.5, 0.75]]}, "method": {"name": "r²SCAN supercell at one k-point, searched from several starting structures in PBEsol, corrected for its size, and set against HSE06's band edges", "program": "VASP 6.6.1, with our DFT code for the band edges and the permittivity, and pydefect 0.10.1 for the correction"}, "notes": ["Charges from +2 to −2 were calculated, in a supercell of 60 atoms whose images lie 10.1 Å apart. There, at one mean-value k-point, away from Γ, VASP relaxed eleven defect structures with PBEsol, and then, with r²SCAN, the best at each charge that the defect held. A relaxation stops, often at its first step in the second functional, once it is predicted to gain under 4 meV more in the first or 8 meV in the second, and that gain is counted. One that runs out of steps may have up to 50 meV left. The size correction (after Kumagai and Oba) uses a static permittivity of 10.6 to 13.9 by axis.", "The remaining notes are on the crystal's structure and ground state.", "The gap of a halide in r²SCAN is typically 25 to 35% too narrow, by our tests."], "caution": "Some of these results are doubtful; see the notes after them.", "values": {"stable_charges": null, "transition_levels": null, "formation_energy_with_fermi_level_at_valence_band_top_eV": null, "formation_energy_with_fermi_level_in_mid_gap_eV": null}, "structure": {"cell": {"a": 5.33, "c": 11.206}, "sites": [["Sr", "2a", 0, 0, 0], ["Ca", "2c", 0, 0.5, 0.25], ["Mg", "2b", 0, 0, 0.5], ["Mg", "2d", 0, 0.5, 0.75], ["F", "8g", 0.165, 0.252, 0.4089], ["F", "8g", 0.1827, 0.749, 0.8346]], "relaxed_in": "r²SCAN", "starting_structure": "a calculated one from the Alexandria database"}, "ground_state": {"method": "r²SCAN", "program": "our DFT code", "energy_above_hull_meV_per_atom": 67, "magnetic_order": "none"}, "notes_on_the_results": {"notes": ["The band edges are HSE06's, by our DFT code, 9.2 eV apart. Aligned by the mean electrostatic potential, HSE06's valence-band top lies 1.07 eV below r²SCAN's, and its conduction-band bottom 0.33 eV above r²SCAN's, whose gap is 7.75 eV with the supercell's settings. Unless it is said below, a deep level stays put while those edges move, so its depth changes by that edge's shift.", "The defect's levels aren't settled, since at a charge of +2 and 0 the whole cell rearranged. Started from the same rearrangement, the perfect supercell gains nothing that matters in PBEsol, so the rearrangement is the defect's own, and reaches too far for this cell.", "The study goes on without counting those runs of the defect, so none of the numbers below is settled. That leaves no calculated state at a charge of +2, though one there may be stable. It may lie far lower, so any formation energy below may be far too high, and any charge beyond those that were calculated is a guess. As the Fermi level rises through the gap, the defect's charge goes from 0 to −1, then −2. (0/−1) lies 0.08 eV above the valence-band top and 9.07 eV below the conduction-band bottom. (−1/−2) lies 0.72 eV above the valence-band top and 8.43 eV below the conduction-band bottom. At a charge of 0 and −1 the hole has a wide orbital made of the band's own states, so that hole's energy is counted from the valence-band top, and moves with it from r²SCAN to HSE06.", "At a charge of −2, its 4 nearest F (at first 1.90 Å away) move about 0.4 Å outwards. At a charge of −1, with one unpaired electron and 53% of the atoms' spin on four F, its 4 nearest F (at first 1.90 Å away) move about 0.4 Å outwards. At a charge of 0, its 4 nearest F (at first 1.90 Å away) move about 0.4 Å outwards.", "Formation energy, not settled: −1.89 eV with the Fermi level in mid-gap (6.45 eV at the valence-band top and −11.04 eV at the conduction-band bottom), under the conditions of growth that favour the defect most, with a chemical potential, counted from the element at 0 K, of −9.33 eV for Mg, in equilibrium with F₂ gas at 1000 K and 1 bar and solid MgF₂ from the Materials Project. Under the conditions that favour it least, it costs 9.33 eV more. Where the energy is below zero, the defect would form until it had moved the Fermi level. These energies put the crystal 67 meV per atom above its competing phases of other formulas, so it is taken as level with them, which narrows the chemical potentials' range or fixes them.", "At a charge of −1 the defect can capture an electron from the conduction-band bottom, which frees 8.43 eV. Its luminescence isn't settled, since its levels aren't, so these numbers are only for information. The atoms then move, by 1.1 amu^½ Å in mass-weighted distance, and give 0.86 eV to phonons, so the emission peaks at 7.56 eV. Of that relaxation, 0.73 eV is the correction for the cell's size, mostly for the ions' polarisation beyond it. The motion and its forces are only those within the cell. By the forces that set off that motion, the phonons' mean energy is 43 meV, and so the Huang–Rhys factor is 20. That makes the band 0.45 eV wide at half its height in the cold, and 0.55 eV at 300 K. The two states' parabolas cross 16.5 eV up, which is the classical barrier to capture without light. Any error in HSE06's gap passes into these energies.", "At a charge of +2 and 0 at least one starting structure didn't settle, or rearranged the whole cell, and is left out. It didn't settle on every site, so a lower one may have been missed. At a charge of 0 or above, the vacancy's holes can bond the anions around it in many ways. So further starting structures brought those anions together, or moved one towards the empty site. The most promising new structures, if any, were also relaxed in r²SCAN, and count where it finds them clearly lower. A still lower one isn't ruled out. Not every starting structure settled in the search for a distortion that traps a hole at a charge of −2, so a lower state at a charge of −1 may have been missed.", "These further numbers aren't settled. Another state at a charge of 0 isn't counted, since the whole cell rearranged. If it is counted, then by r²SCAN's own states, at 0, −1 and −2, (0/−2) lies 2.23 eV above the valence-band top."], "on_the_method": {"known_error": "This sort of defect wasn't checked systematically, but donors' levels deeper than 0.1 eV were 0.4 eV from measured ones on average, and anion vacancies' 0.6 eV; formation energies were 0.5 eV off for Schottky and Frenkel pairs, nearly all in halides, and a like calculation of neutral oxygen vacancies was 0.8 eV off."}}, "run_times": {"this_property": ["Our DFT code, r²SCAN single point (12 atoms, 75 k-points): 9 s on 4 vCPUs (Intel Xeon).", "Our DFT code, HSE06 single point with band energies (12 atoms, 32 k-points, bands at 1 k-point): 19 s on 16 vCPUs (AMD EPYC).", "Our DFT code, r²SCAN single point with band energies (12 atoms, 128 k-points, bands at 4 k-points): 15 s on 4 vCPUs (Intel Xeon).", "Our DFT code, r²SCAN DFPT Γ-point phonons, permittivity and Born charges with their ground state (12 atoms, 75 k-points, further k-points of its own for the field's response): 37 s on 16 vCPUs (Intel Xeon).", "pydefect, finite-size charge corrections, 12 runs: 1 to 3 s each on 4 vCPUs (AMD EPYC), summing to 26 s.", "Its runs, timed or not, include those on the perfect crystal, and any on an element, but not those behind its hull of competing phases."]}}